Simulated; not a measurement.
{"formula": "C24H32FeN8O4", "space_group": "P-1", "property": "Bader charges", "method": {"name": "r²SCAN+rVV10, with Bader's analysis of the density", "program": "our DFT code", "known_error": "In our tests on over 100 crystals, our DFT code's and VASP's mean charges of an element differed by 0.01 e in the median, and by about 0.3 e at most, in perchlorates, where our DFT code's match a calculation with all the electrons."}, "notes": ["Sites are numbered by element in the order of the structure's list, and are given only where an element's atoms differ by 0.05 e or more.", "A Bader charge is not an oxidation state: in a salt it's usually smaller, and in an alloy it also counts how the atoms share the space.", "Our own script averages the atoms' charges, and gives any maximum of the density on a bond between two like atoms of a non-metal or metalloid to those atoms.", "The remaining notes are on the crystal's structure and ground state.", "Without a U, the gap in r²SCAN+rVV10 of a compound with moments on an open d shell can be several times too narrow.", "r²SCAN+rVV10 can choose the wrong magnetic order, or give one to a crystal that really has none."], "caution": "The crystal's structure or ground state is in some doubt; see the notes after the results.", "structure": {"cell": {"a": 7.291, "b": 8.616, "c": 11.312, "alpha": 78.6, "beta": 89.53, "gamma": 69.92}, "sites": [["N", "2i", 0.1664, 0.593, 0.4731], ["N", "2i", 0.2022, 0.9897, 0.1311], ["N", "2i", 0.2135, 0.99, 0.8779], ["N", "2i", 0.2809, 0.4724, 1.0187], ["H", "2i", 0.0058, 0.3989, 0.6775], ["H", "2i", 0.0565, 0.2047, 0.6309], ["H", "2i", 0.0166, 0.7903, 0.5503], ["H", "2i", 0.1324, 0.6647, 0.8782], ["H", "2i", 0.1557, 0.716, 0.2908], ["H", "2i", 0.2523, 0.3407, 0.1916], ["H", "2i", 0.2485, 0.3425, 0.4516], ["H", "2i", 0.3183, 0.5222, 0.1874], ["H", "2i", 0.283, 0.2507, 0.9679], ["H", "2i", 0.2478, 0.9205, 0.4082], ["H", "2i", 0.2504, 0.9261, 0.6248], ["H", "2i", 0.2989, 0.4128, 0.8477], ["H", "2i", 0.3771, 0.3769, 0.571], ["H", "2i", 0.4293, 0.4364, 0.4179], ["H", "2i", 0.493, 0.3329, 0.1583], ["H", "2i", 0.5052, 0.2922, 0.9508], ["Fe", "1a", 0, 0, 0], ["C", "2i", 0.06, 0.6808, 0.3576], ["C", "2i", 0.1338, 0.6649, 0.57], ["C", "2i", 0.164, 0.6307, 0.9766], ["C", "2i", 0.3393, 0.4137, 0.1469], ["C", "2i", 0.3141, 0.4279, 0.4787], ["C", "2i", 0.3457, 0.3498, 0.9414], ["C", "2i", 0.3397, 0.9863, 0.1852], ["C", "2i", 0.3435, 1.0019, 0.8202], ["C", "2i", 0.3576, 0.9571, 0.4481], ["C", "2i", 0.3583, 0.9613, 0.5698], ["C", "2i", 0.5015, 0.9867, 0.2479], ["C", "2i", 0.4999, 0.9947, 0.3757], ["O", "2i", 0.0969, 0.7334, 0.0434], ["O", "2i", 0.2193, 0.6029, 0.6706]], "relaxed_in": "r²SCAN+rVV10", "starting_structure": "a measured one from the Crystallography Open Database"}, "values": {"mean_charges_e": {"N": -1.35, "H": 0.06, "Fe": 1.61, "C": 0.51, "O": -1.26}, "charges_of_unlike_sites_e": {"N1": -1.3, "N2": -1.4, "N3": -1.4, "N4": -1.3, "H1": 0.05, "H2": 0.05, "H3": 0.04, "H4": 0.12, "H5": 0.05, "H6": 0.04, "H7": 0.03, "H8": 0.07, "H9": 0.06, "H10": 0.03, "H11": 0.05, "H12": 0.1, "H13": 0.08, "H14": 0.05, "H15": 0.06, "H16": 0.05, "C1": 0.33, "C2": 1.52, "C3": 1.48, "C4": 0.33, "C5": 0.33, "C6": 0.3, "C7": 0.86, "C8": 0.86, "C9": -0.05, "C10": -0.05, "C11": 0.27, "C12": 0.0}, "mean_basin_volumes_Å3": {"N": 15.2, "H": 6.6, "Fe": 8.8, "C": 9.3, "O": 17.8}}, "ground_state": {"method": "r²SCAN+rVV10", "program": "our DFT code", "energy_above_hull_meV_per_atom": 206, "magnetic_order": "antiferromagnetic"}, "notes_on_the_results": {"notes": ["The basins leave out 3% of the cell, where the density is under 0.001 electrons per bohr³.", "The remaining notes are on the crystal's structure and ground state.", "The crystal's relaxation moved far from the starting structure."]}, "run_times": {"this_property": ["Our DFT code, r²SCAN+rVV10 single point with Bader charges (138 atoms, 32 k-points, spin-polarised): 6.8 min on 16 vCPUs (AMD EPYC)."]}}